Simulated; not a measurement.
{"formula": "VFe2Ni5", "space_group": "Fmm2", "property": "orbital make-up of the electronic states", "method": {"name": "r²SCAN, with Löwdin's projections of the states", "program": "our DFT code", "known_error": "In our tests on 61 crystals, our DFT code and VASP agreed within 0.05 eV on a centre and 1 point on a share nine times in ten, but another choice of orbitals often changes a share by 10 to 60% of itself, and typically moves a centre by 0.1 eV, or by 0.3 for an early metal's d and 0.7 for a metal's p."}, "notes": ["Our DFT code projects the states on free atoms' orbitals, made orthogonal by Löwdin's method, and our own script averages over energy, so counts and shares are approximate.", "A shell's centre is the mean energy of the middle 80% of its filled states, over all its element's atoms, and its marks are the means around their 10% and 90% points. Its count includes its share of the bonds, so a formally empty shell has one too.", "Energies are from the Fermi level, and states are counted down to −12 eV, or −17 for V 3d. A shell may have gaps between its marks, so its centre is a mean and needn't be a level. Weight in a distant band can pull a mark far out, and the centre too.", "Densities of states are of both spins, and are converged to about 5%, except beside narrow peaks and in dips. Those at the Fermi level are averaged over about 0.1 eV, so beside a steep edge they take in its tail.", "The rest of the states lies in shells that aren't named, such as most elements' outer s, or in no orbital, as between the atoms. Most metals' empty p shells aren't projected on, so their neighbours' counts and shares take in part of that weight.", "The remaining notes are on the crystal's structure and ground state.", "r²SCAN puts the magnetic metals Cr, Fe and Co too low in energy beside many of their compounds, so one that has been made can seem unstable, most of all where that element is among its competing phases.", "r²SCAN can give a metal moments that are too large, or that the real one lacks, and can choose the wrong order."], "values": {"filled_shells": {"V 3d": {"electrons_per_atom": 3.9, "centre_eV": -2.51, "lower_mark_eV": -4.8, "upper_mark_eV": -0.4}, "Fe 3d": {"electrons_per_atom": 6.6, "centre_eV": -3.2, "lower_mark_eV": -5.1, "upper_mark_eV": -0.9}, "Ni 3d": {"electrons_per_atom": 8.8, "centre_eV": -2.41, "lower_mark_eV": -4.2, "upper_mark_eV": -1.0}}, "states_at_the_fermi_level_per_eV_per_atom": 0.76, "mean_states_per_eV_per_atom_in_ranges_from_the_fermi_level": {"−1.5 to 0 eV": 1.33, "−0.3 to 0 eV": 0.75, "0 to 0.3 eV": 0.8, "0 to 1.5 eV": 0.97}, "shares_at_the_fermi_level_percent": {"Ni 3d": 50, "Fe 3d": 19, "V 3d": 18, "the rest": 12}, "states_at_the_fermi_level_per_eV_per_atom_of_its_element": {"V 3d": 1.11, "Fe 3d": 0.58, "Ni 3d": 0.61}}, "structure": {"cell": {"a": 4.987, "b": 8.182, "c": 8.754}, "sites": [["V", "4a", 0, 0, 0], ["Fe", "8c", 0, 0.2447, 0.3358], ["Ni", "4a", 0, 0, 0.5044], ["Ni", "8b", 0.25, 0.25, 0.0861], ["Ni", "8d", 0.2468, 0, 0.7468]], "relaxed_in": "r²SCAN", "starting_structure": "a calculated one from the Alexandria database"}, "ground_state": {"method": "r²SCAN", "program": "our DFT code", "energy_above_hull_meV_per_atom": 88, "magnetic_order": "ferrimagnetic"}, "notes_on_the_results": {"notes": ["Within 1.5 eV of the Fermi level the density of states, per eV and atom and averaged over about 0.1 eV, is highest (2.48) at −1.30 eV. Within 1.5 eV of the Fermi level it is lowest (0.72) at −0.30 eV."]}, "run_times": {"this_property": ["Our DFT code, r²SCAN single point with density of states (8 atoms, 9×9×9 k-mesh, 17×17×17 k-mesh for the density of states, spin-polarised): 2.1 min on 16 vCPUs (AMD EPYC)."]}}